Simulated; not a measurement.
{"series": "a molecule that takes the H off one passivated site (at H136, a dangling bond on Si, backed by three Si (a model of the Pb1 centre)) in a stack of SiO₂ on Si(001), by the molecule", "what_changes": "the molecule", "about": "These values are gathered from the members' own records, and the series may have further members that aren't given here. A pair of members is compared in the methods that have both. The methods disagree on it if two put it in opposite orders, each by more than any stated margin, and it's otherwise too close to tell if one is within that margin. Signs are counted likewise. A percentage is null where the mean size is within the margin. Agreement between methods doesn't show that they're right.", "quantities": [{"quantity": "the barrier from the start, in eV", "methods_and_checks": [{"for": ["HCl", "HF"], "about": "Plane-wave PAW DFT, with waves that fade out about a cutoff of 510 eV and end at 561, the one k-point (¼, ¼, ¼) and 0.01 eV of Gaussian smearing. A learned potential proposed each route, and r²SCAN and HSE06 each relaxed its ends and its elastic band, unless a member's note says otherwise. The other hybrids are single points on HSE06's path, and the other functionals on r²SCAN's. Each member has its own lowest route, so the partner atoms can differ, as well as what the series changes. A route has a start and an end. Each is this route's own local minimum, with the reactants or the products side by side, and their lowest form can lie well under it. A site alone was relaxed once from the clean stack's structure, with no search for lower forms. Against 10 measured activation energies of H₂'s reaction with dangling bonds and of the H's loss, with zero-point terms, HSE06 was 0.35 eV off on average (16% of their size). That missed our marks, but beat predicting no change between like cases. The others' mean misses were: HISS 0.36 eV (17%), r²SCAN 0.39 eV (18%). At the Si and Ge of a channel, its barriers counted from H₂ in the gas were on average 0.33 eV too low (21%), and its energies to free an H atom 0.48 eV too high (18%). Some of the measured barriers count from H₂ dissolved in the oxide, which could move that first error by 0.1 eV (6%) either way. Those are all in Si, SiGe, SiC or SiO₂, and no other material's, passivant's or step's energy was checked."}, {"for": ["H₂", "H₂O", "H₂S", "NH₃"], "about": "Plane-wave PAW DFT, with waves that fade out about a cutoff of 510 eV and end at 561, the one k-point (¼, ¼, ¼) and 0.01 eV of Gaussian smearing. A learned potential proposed each route, and r²SCAN and HSE06 each relaxed its ends and its elastic band, unless a member's note says otherwise. The other hybrids are single points on HSE06's path, and the other functionals on r²SCAN's. Each member has its own lowest route, so the partner atoms can differ, as well as what the series changes. A route has a start and an end. Each is this route's own local minimum, with the reactants or the products side by side, and their lowest form can lie well under it. Against 10 measured activation energies of H₂'s reaction with dangling bonds and of the H's loss, with zero-point terms, HSE06 was 0.35 eV off on average (16% of their size). That missed our marks, but beat predicting no change between like cases. The others' mean misses were: HISS 0.36 eV (17%), r²SCAN 0.39 eV (18%). At the Si and Ge of a channel, its barriers counted from H₂ in the gas were on average 0.33 eV too low (21%), and its energies to free an H atom 0.48 eV too high (18%). Some of the measured barriers count from H₂ dissolved in the oxide, which could move that first error by 0.1 eV (6%) either way. Those are all in Si, SiGe, SiC or SiO₂, and no other material's, passivant's or step's energy was checked."}], "members": [{"member": "HCl", "HSE06": 1.08, "HISS": 1.23, "r²SCAN": 1.02, "r²SCAN+rVV10": 1.02, "RPBE": 0.9}, {"member": "HF", "note": "In r²SCAN another route's end, with the products placed otherwise, lies 0.17 eV under this one's, so the barrier from there is that much higher.", "HSE06": 1.62, "HISS": 1.76, "r²SCAN": 1.53, "r²SCAN+rVV10": 1.52, "RPBE": 1.39}, {"member": "H₂", "HSE06": 2.53, "HISS": 2.72, "r²SCAN": 2.51, "r²SCAN+rVV10": 2.5, "RPBE": 2.38}, {"member": "H₂O", "note": "In r²SCAN another route's end, with the products placed otherwise, lies 0.29 eV under this one's, so the barrier from there is that much higher.", "HSE06": 1.49, "HISS": 1.64, "r²SCAN": 1.51, "r²SCAN+rVV10": 1.5, "RPBE": 1.4}, {"member": "H₂S", "note": "In r²SCAN another route's start, with the reactants placed otherwise, lies 0.06 eV under this one's, so the barrier from there is that much higher.", "HSE06": 1.47, "HISS": 1.71, "r²SCAN": 1.4, "r²SCAN+rVV10": 1.39, "RPBE": 1.23}, {"member": "NH₃", "note": "In HSE06 and r²SCAN the program warned that an end may lie above its minimum, which would make the barrier from it too low. In HSE06 the path passes a well of at least 0.38 eV, so it is more than one step, and only one of its tops was climbed. In HSE06 the path dips at least 0.38 eV under its start on that side of the top, so the barrier from that dip is higher. In r²SCAN the path passes a well of at least 0.36 eV, so it is more than one step, and only one of its tops was climbed. In r²SCAN the path dips at least 0.36 eV under its start on that side of the top, so the barrier from that dip is higher.", "HSE06": 0.79, "HISS": 0.97, "r²SCAN": 0.82, "r²SCAN+rVV10": 0.83, "RPBE": 0.64}], "agreement": {"margin": 0.05, "all methods": {"on_each_member's_sign": {"agree": 6, "disagree": 0}, "on_each_pair's_order": {"agree": 12, "disagree": 1, "too_close_to_tell": 2}}, "HISS against HSE06": {"on_each_member's_sign": {"agree": 6, "disagree": 0}, "on_each_pair's_order": {"agree": 13, "disagree": 0, "too_close_to_tell": 2}, "mean_difference": 0.175, "mean_absolute_difference_as_percent_of_the_mean_size": 11.7, "mean_absolute_difference_in_changes_between_members_as_percent_of_their_mean_size": 6.3}, "r²SCAN against HSE06": {"on_each_member's_sign": {"agree": 6, "disagree": 0}, "on_each_pair's_order": {"agree": 13, "disagree": 0, "too_close_to_tell": 2}, "mean_difference": -0.0317, "mean_absolute_difference_as_percent_of_the_mean_size": 3.2, "mean_absolute_difference_in_changes_between_members_as_percent_of_their_mean_size": 8.8}, "r²SCAN+rVV10 against HSE06": {"on_each_member's_sign": {"agree": 6, "disagree": 0}, "on_each_pair's_order": {"agree": 13, "disagree": 0, "too_close_to_tell": 2}, "mean_difference": -0.0367, "mean_absolute_difference_as_percent_of_the_mean_size": 3.6, "mean_absolute_difference_in_changes_between_members_as_percent_of_their_mean_size": 9.7}, "RPBE against HSE06": {"on_each_member's_sign": {"agree": 6, "disagree": 0}, "on_each_pair's_order": {"agree": 13, "disagree": 0, "too_close_to_tell": 2}, "mean_difference": -0.173, "mean_absolute_difference_as_percent_of_the_mean_size": 11.6, "mean_absolute_difference_in_changes_between_members_as_percent_of_their_mean_size": 9.9}}}, {"quantity": "the reverse barrier, in eV", "methods_and_checks": [{"for": ["HCl", "HF"], "about": "Plane-wave PAW DFT, with waves that fade out about a cutoff of 510 eV and end at 561, the one k-point (¼, ¼, ¼) and 0.01 eV of Gaussian smearing. A learned potential proposed each route, and r²SCAN and HSE06 each relaxed its ends and its elastic band, unless a member's note says otherwise. The other hybrids are single points on HSE06's path, and the other functionals on r²SCAN's. Each member has its own lowest route, so the partner atoms can differ, as well as what the series changes. A route has a start and an end. Each is this route's own local minimum, with the reactants or the products side by side, and their lowest form can lie well under it. A site alone was relaxed once from the clean stack's structure, with no search for lower forms. Against 10 measured activation energies of H₂'s reaction with dangling bonds and of the H's loss, with zero-point terms, HSE06 was 0.35 eV off on average (16% of their size). That missed our marks, but beat predicting no change between like cases. The others' mean misses were: HISS 0.36 eV (17%), r²SCAN 0.39 eV (18%). At the Si and Ge of a channel, its barriers counted from H₂ in the gas were on average 0.33 eV too low (21%), and its energies to free an H atom 0.48 eV too high (18%). Some of the measured barriers count from H₂ dissolved in the oxide, which could move that first error by 0.1 eV (6%) either way. Those are all in Si, SiGe, SiC or SiO₂, and no other material's, passivant's or step's energy was checked."}, {"for": ["H₂", "H₂O", "H₂S", "NH₃"], "about": "Plane-wave PAW DFT, with waves that fade out about a cutoff of 510 eV and end at 561, the one k-point (¼, ¼, ¼) and 0.01 eV of Gaussian smearing. A learned potential proposed each route, and r²SCAN and HSE06 each relaxed its ends and its elastic band, unless a member's note says otherwise. The other hybrids are single points on HSE06's path, and the other functionals on r²SCAN's. Each member has its own lowest route, so the partner atoms can differ, as well as what the series changes. A route has a start and an end. Each is this route's own local minimum, with the reactants or the products side by side, and their lowest form can lie well under it. Against 10 measured activation energies of H₂'s reaction with dangling bonds and of the H's loss, with zero-point terms, HSE06 was 0.35 eV off on average (16% of their size). That missed our marks, but beat predicting no change between like cases. The others' mean misses were: HISS 0.36 eV (17%), r²SCAN 0.39 eV (18%). At the Si and Ge of a channel, its barriers counted from H₂ in the gas were on average 0.33 eV too low (21%), and its energies to free an H atom 0.48 eV too high (18%). Some of the measured barriers count from H₂ dissolved in the oxide, which could move that first error by 0.1 eV (6%) either way. Those are all in Si, SiGe, SiC or SiO₂, and no other material's, passivant's or step's energy was checked."}], "members": [{"member": "HCl", "HSE06": 1.69, "HISS": 1.83, "r²SCAN": 1.66, "r²SCAN+rVV10": 1.65, "RPBE": 1.58}, {"member": "HF", "note": "In r²SCAN another route's end, with the products placed otherwise, lies 0.17 eV under this one's, so the barrier from there is that much higher.", "HSE06": 1.96, "HISS": 2.14, "r²SCAN": 1.95, "r²SCAN+rVV10": 1.94, "RPBE": 1.75}, {"member": "H₂", "HSE06": 2.72, "HISS": 2.9, "r²SCAN": 2.7, "r²SCAN+rVV10": 2.69, "RPBE": 2.59}, {"member": "H₂O", "note": "In r²SCAN another route's end, with the products placed otherwise, lies 0.29 eV under this one's, so the barrier from there is that much higher.", "HSE06": 1.54, "HISS": 1.69, "r²SCAN": 1.55, "r²SCAN+rVV10": 1.53, "RPBE": 1.48}, {"member": "H₂S", "note": "In r²SCAN another route's start, with the reactants placed otherwise, lies 0.06 eV under this one's, so the barrier from there is that much higher.", "HSE06": 1.91, "HISS": 2.12, "r²SCAN": 1.87, "r²SCAN+rVV10": 1.86, "RPBE": 1.74}, {"member": "NH₃", "note": "In HSE06 and r²SCAN the program warned that an end may lie above its minimum, which would make the barrier from it too low. In HSE06 the path passes a well of at least 0.38 eV, so it is more than one step, and only one of its tops was climbed. In HSE06 the path dips at least 0.38 eV under its start on that side of the top, so the barrier from that dip is higher. In r²SCAN the path passes a well of at least 0.36 eV, so it is more than one step, and only one of its tops was climbed. In r²SCAN the path dips at least 0.36 eV under its start on that side of the top, so the barrier from that dip is higher.", "HSE06": 1.52, "HISS": 1.73, "r²SCAN": 1.56, "r²SCAN+rVV10": 1.54, "RPBE": 1.44}], "agreement": {"margin": 0.05, "all methods": {"on_each_member's_sign": {"agree": 6, "disagree": 0}, "on_each_pair's_order": {"agree": 13, "disagree": 0, "too_close_to_tell": 2}}, "HISS against HSE06": {"on_each_member's_sign": {"agree": 6, "disagree": 0}, "on_each_pair's_order": {"agree": 13, "disagree": 0, "too_close_to_tell": 2}, "mean_difference": 0.178, "mean_absolute_difference_as_percent_of_the_mean_size": 9.4, "mean_absolute_difference_in_changes_between_members_as_percent_of_their_mean_size": 7.1}, "r²SCAN against HSE06": {"on_each_member's_sign": {"agree": 6, "disagree": 0}, "on_each_pair's_order": {"agree": 13, "disagree": 0, "too_close_to_tell": 2}, "mean_difference": -0.00833, "mean_absolute_difference_as_percent_of_the_mean_size": 1.3, "mean_absolute_difference_in_changes_between_members_as_percent_of_their_mean_size": 7.1}, "r²SCAN+rVV10 against HSE06": {"on_each_member's_sign": {"agree": 6, "disagree": 0}, "on_each_pair's_order": {"agree": 13, "disagree": 0, "too_close_to_tell": 2}, "mean_difference": -0.0217, "mean_absolute_difference_as_percent_of_the_mean_size": 1.5, "mean_absolute_difference_in_changes_between_members_as_percent_of_their_mean_size": 6.0}, "RPBE against HSE06": {"on_each_member's_sign": {"agree": 6, "disagree": 0}, "on_each_pair's_order": {"agree": 13, "disagree": 0, "too_close_to_tell": 2}, "mean_difference": -0.127, "mean_absolute_difference_as_percent_of_the_mean_size": 6.7, "mean_absolute_difference_in_changes_between_members_as_percent_of_their_mean_size": 13.9}}}, {"quantity": "the reaction energy, in eV", "methods_and_checks": [{"for": ["HCl", "HF"], "about": "Plane-wave PAW DFT, with waves that fade out about a cutoff of 510 eV and end at 561, the one k-point (¼, ¼, ¼) and 0.01 eV of Gaussian smearing. A learned potential proposed each route, and r²SCAN and HSE06 each relaxed its ends and its elastic band, unless a member's note says otherwise. The other hybrids are single points on HSE06's path, and the other functionals on r²SCAN's. Each member has its own lowest route, so the partner atoms can differ, as well as what the series changes. A route has a start and an end. Each is this route's own local minimum, with the reactants or the products side by side, and their lowest form can lie well under it. A site alone was relaxed once from the clean stack's structure, with no search for lower forms. Against 10 measured activation energies of H₂'s reaction with dangling bonds and of the H's loss, with zero-point terms, HSE06 was 0.35 eV off on average (16% of their size). That missed our marks, but beat predicting no change between like cases. The others' mean misses were: HISS 0.36 eV (17%), r²SCAN 0.39 eV (18%). At the Si and Ge of a channel, its barriers counted from H₂ in the gas were on average 0.33 eV too low (21%), and its energies to free an H atom 0.48 eV too high (18%). Some of the measured barriers count from H₂ dissolved in the oxide, which could move that first error by 0.1 eV (6%) either way. Those are all in Si, SiGe, SiC or SiO₂, and no other material's, passivant's or step's energy was checked."}, {"for": ["H₂", "H₂O", "H₂S", "NH₃"], "about": "Plane-wave PAW DFT, with waves that fade out about a cutoff of 510 eV and end at 561, the one k-point (¼, ¼, ¼) and 0.01 eV of Gaussian smearing. A learned potential proposed each route, and r²SCAN and HSE06 each relaxed its ends and its elastic band, unless a member's note says otherwise. The other hybrids are single points on HSE06's path, and the other functionals on r²SCAN's. Each member has its own lowest route, so the partner atoms can differ, as well as what the series changes. A route has a start and an end. Each is this route's own local minimum, with the reactants or the products side by side, and their lowest form can lie well under it. Against 10 measured activation energies of H₂'s reaction with dangling bonds and of the H's loss, with zero-point terms, HSE06 was 0.35 eV off on average (16% of their size). That missed our marks, but beat predicting no change between like cases. The others' mean misses were: HISS 0.36 eV (17%), r²SCAN 0.39 eV (18%). At the Si and Ge of a channel, its barriers counted from H₂ in the gas were on average 0.33 eV too low (21%), and its energies to free an H atom 0.48 eV too high (18%). Some of the measured barriers count from H₂ dissolved in the oxide, which could move that first error by 0.1 eV (6%) either way. Those are all in Si, SiGe, SiC or SiO₂, and no other material's, passivant's or step's energy was checked."}], "members": [{"member": "HCl", "HSE06": -0.61, "HISS": -0.6, "r²SCAN": -0.64, "r²SCAN+rVV10": -0.64, "RPBE": -0.69}, {"member": "HF", "note": "In r²SCAN another route's end, with the products placed otherwise, lies 0.17 eV under this one's, so the barrier from there is that much higher.", "HSE06": -0.34, "HISS": -0.38, "r²SCAN": -0.43, "r²SCAN+rVV10": -0.42, "RPBE": -0.35}, {"member": "H₂", "HSE06": -0.18, "HISS": -0.18, "r²SCAN": -0.19, "r²SCAN+rVV10": -0.19, "RPBE": -0.21}, {"member": "H₂O", "note": "In r²SCAN another route's end, with the products placed otherwise, lies 0.29 eV under this one's, so the barrier from there is that much higher.", "HSE06": -0.05, "HISS": -0.05, "r²SCAN": -0.04, "r²SCAN+rVV10": -0.03, "RPBE": -0.07}, {"member": "H₂S", "note": "In r²SCAN another route's start, with the reactants placed otherwise, lies 0.06 eV under this one's, so the barrier from there is that much higher.", "HSE06": -0.44, "HISS": -0.41, "r²SCAN": -0.46, "r²SCAN+rVV10": -0.47, "RPBE": -0.51}, {"member": "NH₃", "note": "In HSE06 and r²SCAN the program warned that an end may lie above its minimum, which would make the barrier from it too low. In HSE06 the path passes a well of at least 0.38 eV, so it is more than one step, and only one of its tops was climbed. In HSE06 the path dips at least 0.38 eV under its start on that side of the top, so the barrier from that dip is higher. In r²SCAN the path passes a well of at least 0.36 eV, so it is more than one step, and only one of its tops was climbed. In r²SCAN the path dips at least 0.36 eV under its start on that side of the top, so the barrier from that dip is higher.", "HSE06": -0.73, "HISS": -0.76, "r²SCAN": -0.73, "r²SCAN+rVV10": -0.71, "RPBE": -0.8}], "agreement": {"margin": 0.05, "all methods": {"on_each_member's_sign": {"agree": 5, "disagree": 0, "too_close_to_tell": 1}, "on_each_pair's_order": {"agree": 14, "disagree": 0, "too_close_to_tell": 1}}, "HISS against HSE06": {"on_each_member's_sign": {"agree": 5, "disagree": 0, "too_close_to_tell": 1}, "on_each_pair's_order": {"agree": 14, "disagree": 0, "too_close_to_tell": 1}, "mean_difference": -0.005, "mean_absolute_difference_as_percent_of_the_mean_size": 4.7, "mean_absolute_difference_in_changes_between_members_as_percent_of_their_mean_size": 9.8}, "r²SCAN against HSE06": {"on_each_member's_sign": {"agree": 5, "disagree": 0, "too_close_to_tell": 1}, "on_each_pair's_order": {"agree": 14, "disagree": 0, "too_close_to_tell": 1}, "mean_difference": -0.0233, "mean_absolute_difference_as_percent_of_the_mean_size": 6.8, "mean_absolute_difference_in_changes_between_members_as_percent_of_their_mean_size": 12.5}, "r²SCAN+rVV10 against HSE06": {"on_each_member's_sign": {"agree": 5, "disagree": 0, "too_close_to_tell": 1}, "on_each_pair's_order": {"agree": 14, "disagree": 0, "too_close_to_tell": 1}, "mean_difference": -0.0183, "mean_absolute_difference_as_percent_of_the_mean_size": 8.1, "mean_absolute_difference_in_changes_between_members_as_percent_of_their_mean_size": 14.0}, "RPBE against HSE06": {"on_each_member's_sign": {"agree": 5, "disagree": 0, "too_close_to_tell": 1}, "on_each_pair's_order": {"agree": 15, "disagree": 0}, "mean_difference": -0.0467, "mean_absolute_difference_as_percent_of_the_mean_size": 11.9, "mean_absolute_difference_in_changes_between_members_as_percent_of_their_mean_size": 11.3}}}, {"quantity": "the top's height over the separated reactants, with the site neutral, any molecule in the gas and any carrier at the band edge of Si, in eV", "methods_and_checks": [{"for": ["HCl", "HF"], "about": "Plane-wave PAW DFT, with waves that fade out about a cutoff of 510 eV and end at 561, the one k-point (¼, ¼, ¼) and 0.01 eV of Gaussian smearing. A learned potential proposed each route, and r²SCAN and HSE06 each relaxed its ends and its elastic band, unless a member's note says otherwise. The other hybrids are single points on HSE06's path, and the other functionals on r²SCAN's. Each member has its own lowest route, so the partner atoms can differ, as well as what the series changes. A route has a start and an end. Each is this route's own local minimum, with the reactants or the products side by side, and their lowest form can lie well under it. A site alone was relaxed once from the clean stack's structure, with no search for lower forms. Against 10 measured activation energies of H₂'s reaction with dangling bonds and of the H's loss, with zero-point terms, HSE06 was 0.35 eV off on average (16% of their size). That missed our marks, but beat predicting no change between like cases. The others' mean misses were: HISS 0.36 eV (17%), r²SCAN 0.39 eV (18%). At the Si and Ge of a channel, its barriers counted from H₂ in the gas were on average 0.33 eV too low (21%), and its energies to free an H atom 0.48 eV too high (18%). Some of the measured barriers count from H₂ dissolved in the oxide, which could move that first error by 0.1 eV (6%) either way. Those are all in Si, SiGe, SiC or SiO₂, and no other material's, passivant's or step's energy was checked."}, {"for": ["H₂", "H₂O", "H₂S", "NH₃"], "about": "Plane-wave PAW DFT, with waves that fade out about a cutoff of 510 eV and end at 561, the one k-point (¼, ¼, ¼) and 0.01 eV of Gaussian smearing. A learned potential proposed each route, and r²SCAN and HSE06 each relaxed its ends and its elastic band, unless a member's note says otherwise. The other hybrids are single points on HSE06's path, and the other functionals on r²SCAN's. Each member has its own lowest route, so the partner atoms can differ, as well as what the series changes. A route has a start and an end. Each is this route's own local minimum, with the reactants or the products side by side, and their lowest form can lie well under it. Against 10 measured activation energies of H₂'s reaction with dangling bonds and of the H's loss, with zero-point terms, HSE06 was 0.35 eV off on average (16% of their size). That missed our marks, but beat predicting no change between like cases. The others' mean misses were: HISS 0.36 eV (17%), r²SCAN 0.39 eV (18%). At the Si and Ge of a channel, its barriers counted from H₂ in the gas were on average 0.33 eV too low (21%), and its energies to free an H atom 0.48 eV too high (18%). Some of the measured barriers count from H₂ dissolved in the oxide, which could move that first error by 0.1 eV (6%) either way. Those are all in Si, SiGe, SiC or SiO₂, and no other material's, passivant's or step's energy was checked."}], "members": [{"member": "HCl", "HSE06": 2.03, "HISS": 2.06, "r²SCAN": 1.72, "r²SCAN+rVV10": 1.42, "RPBE": 2.5}, {"member": "HF", "note": "In r²SCAN another route's end, with the products placed otherwise, lies 0.17 eV under this one's, so the barrier from there is that much higher.", "HSE06": 1.66, "HISS": 1.75, "r²SCAN": 1.38, "r²SCAN+rVV10": 1.23, "RPBE": 1.76}, {"member": "H₂", "HSE06": 2.93, "HISS": 3.08, "r²SCAN": 2.85, "r²SCAN+rVV10": 2.75, "RPBE": 3.06}, {"member": "H₂O", "note": "In r²SCAN another route's end, with the products placed otherwise, lies 0.29 eV under this one's, so the barrier from there is that much higher.", "HSE06": 1.68, "HISS": 1.76, "r²SCAN": 1.47, "r²SCAN+rVV10": 1.26, "RPBE": 2.06}, {"member": "H₂S", "note": "In r²SCAN another route's start, with the reactants placed otherwise, lies 0.06 eV under this one's, so the barrier from there is that much higher.", "HSE06": 2.7, "HISS": 2.81, "r²SCAN": 2.35, "r²SCAN+rVV10": 2.0, "RPBE": 3.2}, {"member": "NH₃", "note": "In HSE06 and r²SCAN the program warned that an end may lie above its minimum, which would make the barrier from it too low. In HSE06 the path passes a well of at least 0.38 eV, so it is more than one step, and only one of its tops was climbed. In HSE06 the path dips at least 0.38 eV under its start on that side of the top, so the barrier from that dip is higher. In r²SCAN the path passes a well of at least 0.36 eV, so it is more than one step, and only one of its tops was climbed. In r²SCAN the path dips at least 0.36 eV under its start on that side of the top, so the barrier from that dip is higher.", "HSE06": 1.97, "HISS": 2.07, "r²SCAN": 1.74, "r²SCAN+rVV10": 1.48, "RPBE": 2.4}], "agreement": {"margin": 0.05, "all methods": {"on_each_member's_sign": {"agree": 6, "disagree": 0}, "on_each_pair's_order": {"agree": 12, "disagree": 2, "too_close_to_tell": 1}}, "HISS against HSE06": {"on_each_member's_sign": {"agree": 6, "disagree": 0}, "on_each_pair's_order": {"agree": 13, "disagree": 0, "too_close_to_tell": 2}, "mean_difference": 0.0933, "mean_absolute_difference_as_percent_of_the_mean_size": 4.3, "mean_absolute_difference_in_changes_between_members_as_percent_of_their_mean_size": 7.4}, "r²SCAN against HSE06": {"on_each_member's_sign": {"agree": 6, "disagree": 0}, "on_each_pair's_order": {"agree": 13, "disagree": 0, "too_close_to_tell": 2}, "mean_difference": -0.243, "mean_absolute_difference_as_percent_of_the_mean_size": 11.3, "mean_absolute_difference_in_changes_between_members_as_percent_of_their_mean_size": 18.0}, "r²SCAN+rVV10 against HSE06": {"on_each_member's_sign": {"agree": 6, "disagree": 0}, "on_each_pair's_order": {"agree": 13, "disagree": 1, "too_close_to_tell": 1}, "mean_difference": -0.472, "mean_absolute_difference_as_percent_of_the_mean_size": 21.8, "mean_absolute_difference_in_changes_between_members_as_percent_of_their_mean_size": 34.1}, "RPBE against HSE06": {"on_each_member's_sign": {"agree": 6, "disagree": 0}, "on_each_pair's_order": {"agree": 13, "disagree": 1, "too_close_to_tell": 1}, "mean_difference": 0.335, "mean_absolute_difference_as_percent_of_the_mean_size": 15.5, "mean_absolute_difference_in_changes_between_members_as_percent_of_their_mean_size": 32.4}}}, {"quantity": "the reaction energy between the separated reactants and products, in eV", "methods_and_checks": ["Plane-wave PAW DFT, with waves that fade out about a cutoff of 510 eV and end at 561, the one k-point (¼, ¼, ¼) and 0.01 eV of Gaussian smearing. A learned potential proposed each route, and r²SCAN and HSE06 each relaxed its ends and its elastic band, unless a member's note says otherwise. The other hybrids are single points on HSE06's path, and the other functionals on r²SCAN's. Each member has its own lowest route, so the partner atoms can differ, as well as what the series changes. A route has a start and an end. Each is this route's own local minimum, with the reactants or the products side by side, and their lowest form can lie well under it. A site alone was relaxed once from the clean stack's structure, with no search for lower forms. Against 10 measured activation energies of H₂'s reaction with dangling bonds and of the H's loss, with zero-point terms, HSE06 was 0.35 eV off on average (16% of their size). That missed our marks, but beat predicting no change between like cases. The others' mean misses were: HISS 0.36 eV (17%), r²SCAN 0.39 eV (18%). At the Si and Ge of a channel, its barriers counted from H₂ in the gas were on average 0.33 eV too low (21%), and its energies to free an H atom 0.48 eV too high (18%). Some of the measured barriers count from H₂ dissolved in the oxide, which could move that first error by 0.1 eV (6%) either way. Those are all in Si, SiGe, SiC or SiO₂, and no other material's, passivant's or step's energy was checked."], "members": [{"member": "HCl", "HSE06": -0.12, "HISS": -0.18, "r²SCAN": -0.33, "r²SCAN+rVV10": -0.51, "RPBE": 0.19}, {"member": "HF", "note": "In r²SCAN another route's end, with the products placed otherwise, lies 0.17 eV under this one's, so the barrier from there is that much higher.", "HSE06": -0.73, "HISS": -0.77, "r²SCAN": -0.93, "r²SCAN+rVV10": -0.98, "RPBE": -0.71}], "agreement": {"margin": 0.05, "all methods": {"on_each_member's_sign": {"agree": 1, "disagree": 1}, "on_each_pair's_order": {"agree": 1, "disagree": 0}}, "HISS against HSE06": {"on_each_member's_sign": {"agree": 2, "disagree": 0}, "on_each_pair's_order": {"agree": 1, "disagree": 0}, "mean_difference": -0.05, "mean_absolute_difference_as_percent_of_the_mean_size": 11.8, "mean_absolute_difference_in_changes_between_members_as_percent_of_their_mean_size": 3.3}, "r²SCAN against HSE06": {"on_each_member's_sign": {"agree": 2, "disagree": 0}, "on_each_pair's_order": {"agree": 1, "disagree": 0}, "mean_difference": -0.205, "mean_absolute_difference_as_percent_of_the_mean_size": 48.2, "mean_absolute_difference_in_changes_between_members_as_percent_of_their_mean_size": 1.6}, "r²SCAN+rVV10 against HSE06": {"on_each_member's_sign": {"agree": 2, "disagree": 0}, "on_each_pair's_order": {"agree": 1, "disagree": 0}, "mean_difference": -0.32, "mean_absolute_difference_as_percent_of_the_mean_size": 75.3, "mean_absolute_difference_in_changes_between_members_as_percent_of_their_mean_size": 23.0}, "RPBE against HSE06": {"on_each_member's_sign": {"agree": 1, "disagree": 1}, "on_each_pair's_order": {"agree": 1, "disagree": 0}, "mean_difference": 0.165, "mean_absolute_difference_as_percent_of_the_mean_size": 38.8, "mean_absolute_difference_in_changes_between_members_as_percent_of_their_mean_size": 47.5}}}]}